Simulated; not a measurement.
{"series": "Reduction of Mo(VI) with 1 × chloride, at a net charge of q, to Mo(V), with a proton for each electron", "what_changes": "the net charge q, by protons", "about": "These values are gathered from the members' own records, and the series may have further members that aren't given here. A pair of members is compared in the methods that have both. The methods disagree on it if two put it in opposite orders, each by more than any stated margin, and it's otherwise too close to tell if one is within that margin. Signs are counted likewise. A percentage is null where the mean size is within the margin. Agreement between methods doesn't show that they're right.", "quantities": [{"quantity": "standard potential against the hydrogen electrode, in V, with 12 outer waters", "methods_and_checks": ["Single points in def2-TZVPD and SMD water, with any CCSD(T) in a local approximation (DLPNO) and near its basis limit, on B3LYP-D4's structures and vibrations of the lowest forms that a learned potential proposed, at 25 °C. Any CCSD(T) has ωB97M-V's outer waters. All methods share their arrangements, which scatter by about 6 kJ/mol a solute, so small differences between members may be chance. Against 76 potentials that were measured, or follow from measured constants, ωB97M-V's values with 12 outer waters were 0.20 V off on average (34% of their mean size), with a mean error of +0.12. The other methods' average misses were: PBE0-D3(BJ) 0.19, r²SCAN-D4 0.31, CCSD(T) 0.08 (on 12). Between like-charged cases that differ only in the ion or the ligand, the 104 changes were off by 35% of their measured mean size, and 96% of the 83 of 0.2 V or more had the right sign. Within one oxidation state, the 46 changes were off by 14% of their measured mean size, and 100% of the 35 of 0.2 V or more had the right sign. The check of ωB97M-V, whose marks were 0.3 V, 50% and 85%, was passed."], "members": [{"member": "q = 0", "note": "[MoO₂Cl(OH)(H₂O)₂] + H⁺ + e⁻ ⇌ [MoOCl(OH)₂(H₂O)₂].", "ωB97M-V": 0.36, "PBE0-D3(BJ)": 0.21, "r²SCAN-D4": -0.13}, {"member": "q = −1", "note": "[MoO₃Cl]⁻ + 2 H₂O + H⁺ + e⁻ ⇌ [MoOCl(OH)₃(H₂O)]⁻.", "ωB97M-V": 0.44, "PBE0-D3(BJ)": 0.09, "r²SCAN-D4": -0.07}], "agreement": {"margin": 0.05, "all methods": {"on_each_member's_sign": {"agree": 0, "disagree": 2}, "on_each_pair's_order": {"agree": 0, "disagree": 1}}, "PBE0-D3(BJ) against ωB97M-V": {"on_each_member's_sign": {"agree": 2, "disagree": 0}, "on_each_pair's_order": {"agree": 0, "disagree": 1}, "mean_difference": -0.25, "mean_absolute_difference_as_percent_of_the_mean_size": 62.5, "mean_absolute_difference_in_changes_between_members_as_percent_of_their_mean_size": 250.0}, "r²SCAN-D4 against ωB97M-V": {"on_each_member's_sign": {"agree": 0, "disagree": 2}, "on_each_pair's_order": {"agree": 1, "disagree": 0}, "mean_difference": -0.5, "mean_absolute_difference_as_percent_of_the_mean_size": 125.0, "mean_absolute_difference_in_changes_between_members_as_percent_of_their_mean_size": 25.0}}}, {"quantity": "standard potential against the hydrogen electrode, in V, with no outer waters", "methods_and_checks": ["Single points in def2-TZVPD and SMD water, with any CCSD(T) in a local approximation (DLPNO) and near its basis limit, on B3LYP-D4's structures and vibrations of the lowest forms that a learned potential proposed, at 25 °C. Each species' form was chosen by ωB97M-V, allowing for outer waters, and so needn't be its lowest without them, or in another method. Against 76 potentials that were measured, or follow from measured constants, ωB97M-V's values with no outer waters were 0.47 V off on average (83% of their mean size), with a mean error of +0.43. The other methods' average misses were: PBE0-D3(BJ) 0.36, r²SCAN-D4 0.27, LC-ωPBE-D3(BJ) 0.44, CCSD(T) 0.29 (on 12). Between like-charged cases that differ only in the ion or the ligand, the 104 changes were off by 29% of their measured mean size, and 99% of the 83 of 0.2 V or more had the right sign. Within one oxidation state, the 46 changes were off by 18% of their measured mean size, and 100% of the 35 of 0.2 V or more had the right sign. The check of ωB97M-V, whose marks were 0.3 V, 50% and 85%, was missed."], "members": [{"member": "q = 0", "note": "[MoO₂Cl(OH)(H₂O)₂] + H⁺ + e⁻ ⇌ [MoOCl(OH)₂(H₂O)₂].", "ωB97M-V": 0.42, "PBE0-D3(BJ)": 0.3, "r²SCAN-D4": -0.04, "LC-ωPBE-D3(BJ)": 0.51}, {"member": "q = −1", "note": "[MoO₃Cl]⁻ + 2 H₂O + H⁺ + e⁻ ⇌ [MoOCl(OH)₃(H₂O)]⁻.", "ωB97M-V": 0.05, "PBE0-D3(BJ)": -0.2, "r²SCAN-D4": -0.42, "LC-ωPBE-D3(BJ)": 0.09}], "agreement": {"margin": 0.05, "all methods": {"on_each_member's_sign": {"agree": 0, "disagree": 1, "too_close_to_tell": 1}, "on_each_pair's_order": {"agree": 1, "disagree": 0}}, "PBE0-D3(BJ) against ωB97M-V": {"on_each_member's_sign": {"agree": 1, "disagree": 0, "too_close_to_tell": 1}, "on_each_pair's_order": {"agree": 1, "disagree": 0}, "mean_difference": -0.185, "mean_absolute_difference_as_percent_of_the_mean_size": 78.7, "mean_absolute_difference_in_changes_between_members_as_percent_of_their_mean_size": 35.1}, "r²SCAN-D4 against ωB97M-V": {"on_each_member's_sign": {"agree": 0, "disagree": 0, "too_close_to_tell": 2}, "on_each_pair's_order": {"agree": 1, "disagree": 0}, "mean_difference": -0.465, "mean_absolute_difference_as_percent_of_the_mean_size": 197.9, "mean_absolute_difference_in_changes_between_members_as_percent_of_their_mean_size": 2.7}, "LC-ωPBE-D3(BJ) against ωB97M-V": {"on_each_member's_sign": {"agree": 1, "disagree": 0, "too_close_to_tell": 1}, "on_each_pair's_order": {"agree": 1, "disagree": 0}, "mean_difference": 0.065, "mean_absolute_difference_as_percent_of_the_mean_size": 27.7, "mean_absolute_difference_in_changes_between_members_as_percent_of_their_mean_size": 13.5}}}]}